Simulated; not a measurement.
{"formula": "BP", "space_group": "F-43m", "property": "the elastic constants, and the bulk, shear and Young's moduli", "method": {"name": "small strains, starting from the crystal as relaxed in revPBE", "program": "our DFT code", "run_in": "revPBE", "as_run": ["Our DFT code strained the relaxed crystal, in revPBE."], "in_general": "The cell is strained slightly along each independent direction, its atoms are relaxed, and the elastic constants are read from the stresses, in the ground state's own method and magnetic order. The moduli are Hill's means for a dense polycrystal at 0 K. They say how a perfect crystal gives at first, and nothing of when it yields or breaks. Our DFT code, VASP or ABINIT gives the forces and stresses, and our own scripts fit the constants to them. Outside our DFT code they also relax the atoms, and they correct VASP's stress for its cutoff."}, "notes": ["Our DFT code strained the relaxed crystal, in revPBE."], "structure": {"cell": {"a": 4.569}, "sites": [["B", "4a", 0, 0, 0], ["P", "4c", 0.25, 0.25, 0.25]], "relaxed_in": "revPBE", "starting_structure": "a measured one from the Crystallography Open Database"}, "values": {"bulk_modulus_in_GPa": 157, "shear_modulus_in_GPa": 159, "Young's_modulus_in_GPa": 357}, "notes_on_the_results": {"notes": ["Elastic constants in GPa (atoms relaxed under strains of about 1%): C₁₁ = 332, C₁₂ = 69.3, C₄₄ = 181.", "A polycrystal, by Hill's mean: bulk modulus 157 GPa, shear modulus 159 GPa, Young's modulus 357 GPa, Poisson's ratio 0.12."]}, "run_times": {"this_calculation": ["Our DFT code, revPBE relaxation in a fixed cell for the elastic constants, 2 runs (2 atoms, 9×9×9 k-mesh, 3 steps): 3 s each on 4 vCPUs (Intel Xeon)."]}}